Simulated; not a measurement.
{"formula": "Ba7Pd4Au", "space_group": "Cm", "property": "Bader charges", "method": {"name": "r²SCAN, with Bader's analysis of the density", "program": "our DFT code", "known_error": "In our tests on over 100 crystals, our DFT code's and VASP's mean charges of an element differed by 0.01 e in the median, and by about 0.3 e at most, in perchlorates, where our DFT code's match a calculation with all the electrons."}, "notes": ["Sites are numbered by element in the order of the structure's list, and are given only where an element's atoms differ by 0.05 e or more.", "A Bader charge is not an oxidation state: in a salt it's usually smaller, and in an alloy it also counts how the atoms share the space.", "Our own script averages the atoms' charges, and gives any maximum of the density on a bond between two like atoms of a non-metal or metalloid to those atoms.", "Electrons between the atoms, as in an electride, count as an atom's unless the density has a maximum there.", "The values leave out spin–orbit coupling."], "structure": {"cell": {"a": 15.221, "b": 4.478, "c": 13.697, "beta": 104.9}, "sites": [["Ba", "2a", 0, 0, 0], ["Ba", "2a", 0.0807, 0, 0.5755], ["Ba", "2a", 0.2914, 0, 0.43], ["Ba", "2a", 0.3876, 0, 0.7339], ["Ba", "2a", 0.5394, 0, 0.2792], ["Ba", "2a", 0.6973, 0, 0.8373], ["Ba", "2a", 0.7754, 0, 0.1397], ["Pd", "2a", 0.0427, 0, 0.7882], ["Pd", "2a", 0.1552, 0, 0.2106], ["Pd", "2a", 0.3462, 0, 0.9747], ["Pd", "2a", 0.7361, 0, 0.6014], ["Au", "2a", 0.9197, 0, 0.3619]], "relaxed_in": "r²SCAN", "starting_structure": "a calculated one from the Alexandria database"}, "values": {"mean_charges_e": {"Ba": 1.09, "Pd": -1.56, "Au": -1.4}, "charges_of_unlike_sites_e": {"Ba1": 1.06, "Ba2": 1.07, "Ba3": 1.11, "Ba4": 1.09, "Ba5": 1.12, "Ba6": 1.08, "Ba7": 1.11, "Pd1": -1.51, "Pd2": -1.53, "Pd3": -1.58, "Pd4": -1.61}, "mean_basin_volumes_Å3": {"Ba": 33.5, "Pd": 43.0, "Au": 44.6}}, "ground_state": {"method": "r²SCAN", "program": "our DFT code", "energy_above_hull_meV_per_atom": 40, "magnetic_order": "none"}, "run_times": {"this_property": ["Our DFT code, r²SCAN single point with Bader charges (12 atoms, 225 k-points): 45 s on 16 vCPUs (AMD EPYC)."]}}